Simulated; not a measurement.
{"formula": "Fe3Co3Ni2", "space_group": "Immm", "property": "relaxed structure and formation energy", "method": {"name": "r²SCAN", "program": "dft", "known_error": "On magnetic metals in our tests, it missed measured formation enthalpies by 0.08 eV per atom and volumes by 2% on average. Its competing phases and elements may have used any of our builds. Put on one zero, their energies agreed within 0.13 meV per atom in nine of ten, but about one magnetic run in fifty ended in another state."}, "notes": ["A learned potential took the relaxation's first steps, and DFT finished it. No distortion of lower symmetry was looked for, except any that an order of spins or orbitals brings, so the crystal may be unstable against one.", "The hull is built from a list of measured and predicted phases of these elements, in the same method. Most of those were relaxed by a learned potential and then loosely by DFT, which in a few left the potential's cell as it was.", "In our tests the cohesive energies of 22 transition metals missed by 0.4 eV per atom on average, and a compound carries its elements' errors in proportion.", "The states at the Fermi level are averaged over about 0.1 eV.", "A label such as Fe1 counts that element's sites, in the structure's order.", "The formation energy is relative to ferromagnetic bcc Fe, ferromagnetic fcc Co (lower in r²SCAN than its usual form) and ferromagnetic fcc Ni.", "Our list of phases has no other structure of this formula, so none was compared.", "r²SCAN puts the magnetic metals Cr, Fe and Co too low in energy beside many of their compounds, so one that has been made can seem unstable, most of all where that element is among its competing phases. In our tests, the formation energies of CoSb, Co₂P, Zr₂Co, HfCo₂, FeGe, FeSi and Cr₃Si lay about 0.1 to 0.2 eV per atom above measured ones, but those of Pt's alloys with Cr or Fe (CrPt₃, FePt, FePt₃ and Fe₃Pt) lay about as far below.", "r²SCAN can give a metal moments that are too large, or that the real one lacks, and can choose the wrong order."], "values": {"formation_energy_eV_per_atom": -0.135, "energy_above_hull_meV_per_atom": 38, "cohesive_energy_eV_per_atom": 4.82, "band_gap_eV": 0.0, "states_at_fermi_level_per_eV_per_atom": 0.43, "unenhanced_sommerfeld_coefficient_mJ_per_K2_per_mol_of_atoms": 1.02, "density_g_per_cm3": 8.55, "volume_Å3_per_atom": 11.21, "magnetic_order": "ferromagnetic", "kind_of_order_is_decided_in_this_method": true, "net_moment_μB_per_formula_unit": 15.6, "dimensions_of_bonding": 3, "is_polar": false, "nearest_neighbours_Å": {"Fe–Ni": 2.39, "Co–Ni": 2.43, "Fe–Co": 2.45}, "neighbours": {"Fe1": "8 Co at 2.45 Å and 6 Fe (4 at 2.81 and 2 at 2.90 Å)", "Fe2": "4 Ni (2 at 2.39 and 2 at 2.76 Å), 6 Co (4 at 2.45 and 2 at 2.47 Å) and 4 Fe (2 at 2.81 and 2 at 2.90 Å)", "Co1": "8 Fe (4 at 2.45 and 4 at 2.47 Å) and 4 Co at 2.79 Å", "Co2": "4 Ni (2 at 2.43 and 2 at 2.76 Å), 6 Fe at 2.45 Å and 2 Co at 2.79 Å", "Ni": "4 Fe (2 at 2.39 and 2 at 2.76 Å), 4 Co (2 at 2.43 and 2 at 2.76 Å) and 4 Ni at 2.45 Å"}, "lowest_mixture_of_other_formulas": [{"formula": "FeCo", "space_group": "Pm-3m", "share_of_atoms": 0.6, "formation_energy_eV_per_atom": -0.219, "structure_is_from": "the Materials Project"}, {"formula": "FeNi3", "space_group": "Pm-3m", "share_of_atoms": 0.3, "formation_energy_eV_per_atom": -0.13, "structure_is_from": "the Materials Project"}, {"formula": "Co3Ni", "space_group": "P6_3/mmc", "share_of_atoms": 0.1, "formation_energy_eV_per_atom": -0.021, "structure_is_from": "the Materials Project"}], "energy_above_that_mixture_meV_per_atom": 38}, "structure": {"cell": {"a": 2.901, "b": 3.95, "c": 15.655}, "sites": [["Fe", "2a", 0, 0, 0], ["Fe", "4j", 0.5, 0, 0.3724], ["Co", "2c", 0.5, 0.5, 0], ["Co", "4j", 0.5, 0, 0.126], ["Ni", "4i", 0, 0, 0.2509]], "relaxed_in": "r²SCAN", "before_relaxation": {"source": "a calculated one from the Alexandria database", "space_group": "Immm", "cell": {"a": 2.986, "b": 3.901, "c": 15.611}, "sites": [["Fe", "2a", 0, 0, 0], ["Fe", "4j", 0.5, 0, 0.3719], ["Co", "2c", 0.5, 0.5, 0], ["Co", "4j", 0.5, 0, 0.1252], ["Ni", "4i", 0, 0, 0.2507]]}}, "run_times": {"relaxation_and_ground_state": ["The learned potential PET-OMat, first guess at the structure, which DFT may not use (8 atoms): 8 s on 4 vCPUs (AMD EPYC).", "r²SCAN single point, 11 runs (8 atoms): from 12 s (512 k-points, light settings) to 37 s (512 k-points, spin-polarised, light settings) on 4 vCPUs (Intel Xeon), summing to 4.7 min.", "r²SCAN single point, 18 runs (spin-polarised): from 8 s (8 atoms, 800 k-points, light settings) to 41 s (16 atoms, 256 k-points, light settings) on 16 vCPUs, summing to 7.4 min.", "r²SCAN relaxation, 8 runs (spin-polarised): from 15 s (16 atoms, 216 k-points, 4 steps) to 97 s (16 atoms, 520 k-points, 5 steps) on 16 vCPUs, summing to 4.7 min.", "r²SCAN single point with band energies (8 atoms, 1,200 k-points, bands at 370 k-points, spin-polarised): 33 s on 16 vCPUs (AMD EPYC).", "Together these used 3.7 vCPU-hours."]}}